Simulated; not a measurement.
{"formula": "NiPt5Sb", "space_group": "P4/mmm", "property": "plasma frequency and Fermi velocity", "method": {"name": "r²SCAN", "program": "The DFT code and BoltzTraP2 26.3.1", "known_error": "In our tests on 28 metals, its plasma frequencies missed the measured ones by 13% in the median and were mostly too high, most of all in the magnets Fe and FeSn, at 1.7 and 2.6 times the measured."}, "notes": ["BoltzTraP2 interpolated the bands from 7344 irreducible k-points. The sums over the Fermi surface are at 300 K, without spin–orbit coupling, averaged over magnetic domains. The plasma frequency is Drude's, unscreened. All electrons are taken to have one mean free path λ, which isn't calculated. Correlations that make electrons heavier are left out.", "These are the figures of the magnetic order that is given, and can change much with that order.", "The remaining notes are on the crystal's structure and ground state.", "r²SCAN can give a metal moments that are too large, or that the real one lacks, and can choose the wrong order."], "values": {"plasma_frequency_eV": 4.04, "rms_fermi_velocity_1e5_m_per_s": 4.15, "resistivity_times_mean_free_path_1e-16_ohm_m2": 14.5, "lowest_plasma_frequency_eV": 4.03, "highest_plasma_frequency_eV": 4.06, "resistivity_times_mean_free_path_along_best_axis_1e-16_ohm_m2": 14.3, "resistivity_times_mean_free_path_along_worst_axis_1e-16_ohm_m2": 15.0}, "structure": {"cell": {"a": 3.876, "c": 7.691}, "sites": [["Ni", "1a", 0, 0, 0], ["Pt", "1c", 0.5, 0.5, 0], ["Pt", "4i", 0, 0.5, 0.2551], ["Sb", "1d", 0.5, 0.5, 0.5]], "relaxed_in": "r²SCAN", "starting_structure": "a calculated one from the Alexandria database"}, "ground_state": {"method": "r²SCAN", "program": "dft", "energy_above_hull_meV_per_atom": 27, "magnetic_order": "antiferromagnetic"}, "notes_on_the_results": {"notes": ["The plasma frequency is 4.03 eV in the ab plane and 4.06 along c, with a root mean square of 4.04. On their own k-mesh, these sums have 0.60 states per eV and atom at the Fermi level.", "The resistivity times λ is 14.3 × 10⁻¹⁶ Ω m² in the ab plane and 15.0 along c, with a harmonic mean of 14.5."]}, "run_times": {"this_property": ["r²SCAN single point with band energies, 37 runs (14 atoms, 400 k-points, spin-polarised): from 54 s (bands at 66 k-points) to 2.0 min (bands at 320 k-points) on 16 vCPUs (AMD EPYC), summing to 51 min.", "BoltzTraP2, band interpolation and Boltzmann transport, 5 runs (14 atoms, 20 bands): from 7 s (66 irreducible k-points) to 82 s (2,673 irreducible k-points) on 4 vCPUs (AMD EPYC), summing to 2.1 min.", "BoltzTraP2, band interpolation and Boltzmann transport (14 atoms, 20 bands, 7,344 irreducible k-points): 4.9 min on 32 vCPUs (AMD EPYC).", "Together these used 16 vCPU-hours."]}}